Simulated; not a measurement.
{"formula": "Cs2BaNpO6", "space_group": "Fm-3m", "property": "magnetic ground state among collinear orders", "method": {"name": "r²SCAN", "program": "dft", "known_error": "On oxides and halides that come out as metals without a U in our tests, it told rightly whether a magnet has a net moment or is an antiferromagnet in 25 of 44, and gave moments to 32 of 38 that have no magnetic order."}, "notes": ["The moments are spins alone, and a site's is that within a sphere whose radius is about 0.4 of its atom's shortest bond.", "The values with spin–orbit coupling rest on a further run, with no atom moved and the spins started along c. All the others leave it out.", "Without a U, r²SCAN can turn an insulating oxide or halide with moments into a metal.", "r²SCAN can give a metal moments that are too large, or that the real one lacks, and can choose the wrong order."], "caution": "Some of these results are doubtful; see the notes after them.", "values": {"magnetic_order": "ferromagnetic", "kind_of_order_is_decided_in_this_method": false, "net_moment_μB_per_formula_unit": 1.0, "magnetisation_T": 0.059, "site_moments_μB": {"Np": 0.04, "O": 0.14}, "spin_polarisation_at_fermi_level_percent": -98, "whole_band_gap_of_the_insulating_spin_eV": 1.41, "with_spin_orbit": {"net_spin_moment_μB_per_formula_unit": 0.58}, "without_it_on_the_same_k_points": {"net_spin_moment_μB_per_formula_unit": 1.0}, "list_of_orders": [{"order": "parallel spins", "energy_meV_per_magnetic_atom": 0}, {"order": "no moments", "energy_meV_per_magnetic_atom": 6.3}]}, "structure": {"cell": {"a": 9.256}, "sites": [["Cs", "8c", 0.25, 0.25, 0.25], ["Ba", "4a", 0, 0, 0], ["Np", "4b", 0.5, 0.5, 0.5], ["O", "24e", 0.2852, 0, 0]], "relaxed_in": "r²SCAN", "starting_structure": "a calculated one from the Alexandria database"}, "ground_state": {"method": "r²SCAN", "program": "dft", "energy_above_hull_meV_per_atom": 92}, "notes_on_the_results": {"notes": ["By their coarse meshes of k-points, the list's energies can be several meV off.", "The polarisation is averaged over about 0.1 eV, and is negative since it favours the minority spin.", "The magnetic order is undecided, since a rougher run with opposed spins, which are slight within the atomic spheres, ended near or below parallel spins and wasn't followed up. The values are for the lowest of the other states.", "No state is clearly lower than this one, of those found from seven collinear starts. The list's distances and energies, per O, are from rougher runs with fewer k-points, on the structure relaxed from parallel spins. With the full k-points, and relaxed only where that promised a gain, the best other state lies 6.7 meV per O higher. One rougher run, whose opposed spins are slight within the atomic spheres, ended 0.7 meV per O above parallel spins, and isn't counted among the other states. So parallel spins may lead by less or not at all.", "It is a half-metal, with its gap in the majority spin."]}}